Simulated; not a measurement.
{"material": "amorphous Zr₈₁Al₁₉ oxide", "family": "amorphous high-κ oxides", "design": {"base": "Zr", "second": "Al", "second_percent": 19, "third": null, "third_percent": 0, "fourth": null, "fourth_percent": 0, "nitrogen": 0}, "nominal_atomic_percent": {"Al": 6.54, "O": 65.58, "Zr": 27.88}, "method": "One cell of this glass, which learned potentials quenched from the melt and DFT then relaxed. One cell's values scatter about the glass's. Springs kept the hot anions from pairing. So fast a quench leaves more disorder than a real glass has, and the composition may really crystallise or unmix. VASP then calculated the cells in r²SCAN+rVV10 at one k-point, without spin. A cell counts as relaxed if no force is over 0.15 eV/Å. A learned potential proposes how the ions follow a strain or a field, and directions in which it slides are pinned. That can leave one cell's modulus a fifth too high. The moduli are Voigt's averages, an upper bound. Neighbours are counted within 1.32 times the cation's usual distance to its three nearest anions, and their means are over the cations. The mean bond length averages each kind of bond's median. The formation energy is from the elements' crystals and molecules, whose runs had their own cutoff and k-meshes, with no correction. The electrons' responses are plain r²SCAN's. The spectrum is of independent electrons on a finer mesh, with the empty bands raised by HSE06's shift. Tauc's line is fitted where α is 30,000 to 200,000 per cm, and no gap is given where it ends well below the cells' lowest transitions. The index is at 633 nm, from ε∞ in a finite field, with that spectrum's dispersion.", "check_against_measurements": {"summary": "Against measurements on dense films and bulk glasses of oxides and oxynitrides, this method's mean error, and its root-mean-square error in a change, were: density 1% low and 5% (45 cases); Young's modulus 18% low and 21% (29 cases); index 1% high and 3% (34 cases); dielectric constant κ 3% low and 37% (76 cases); Tauc gap 13% low and 23% (31 cases, and 1 with no value). Over amorphous materials of all sorts, they were 1% high and 2% for 50 bond lengths, and 1% high and 13% for 53 coordination numbers. No formation energy or thermal conductivity was compared.", "properties": {"density": {"bar": "met", "least_change_taken_as_resolved": "12%"}, "Young's modulus": {"bar": "missed, with an error in a change of 21% (23% among films), against a bar of 11% and 64% for predicting no change", "least_change_taken_as_resolved": "26%"}, "refractive index": {"bar": "missed, with an error in a change of 4.1% among films, against a bar of 3.5% and 19% for predicting no change", "least_change_taken_as_resolved": "7%"}, "dielectric constant κ": {"bar": "missed, with an error in a change of 37% (45% among films), against a bar of 15% and 90% for predicting no change", "least_change_taken_as_resolved": "57%"}, "Tauc gap": {"bar": "missed, with an error in a change of 23%, against a bar of 9% and 39% for predicting no change", "least_change_taken_as_resolved": "26%"}, "mean bond length": {"bar": "missed, with an error in a change of 2.7% among films, against a bar of 2% and 22% for predicting no change", "least_change_taken_as_resolved": "4%"}, "mean coordination number": {"bar": "missed, with an error in a change of 13% (15% among films), against a bar of 10% and 69% for predicting no change", "least_change_taken_as_resolved": "17%"}}}, "known_limit": "In the comparison with measurements, five of nine films with much La or Zr had a calculated κ of 1.6 to 1.8 times the measured one, though two of LaLuO₃ had a third too little. So a rise in κ that comes from adding either may not be real.", "atoms_in_the_cell": {"Al": 6, "O": 63, "Zr": 27}, "density_g_per_cm3": 5.227, "youngs_modulus_gpa": 175.455, "mean_coordination": 6.212, "mean_bond_length_angstrom": 2.093, "formation_energy_ev_per_atom": -3.604, "static_dielectric_constant": 22.239, "refractive_index": 2.13, "tauc_gap_ev": 5.232, "bulk_modulus_gpa": 147.514, "shear_modulus_gpa": 67.391, "electronic_dielectric_constant": 4.392, "hse06_gap_between_levels_at_gamma_ev": 5.048, "failures": [], "structure_from_the_learned_potential": {"cubic_cell_side_angstrom": 10.5, "positions_angstrom": {"Al": [[2.587, 9.076, 6.979], [8.778, 0.316, 7.136], [7.958, 3.591, 6.913], [0.127, 8.177, 7.492], [5.988, 2.417, 4.84], [6.471, 6.421, 8.388]], "O": [[9.007, 3.871, 8.517], [3.681, 7.699, 6.643], [4.107, 5.275, 6.446], [4.379, 10.337, 9.219], [6.428, 2.382, 7.302], [1.446, 5.601, 1.475], [6.471, 6.893, 2.474], [3.91, 10.173, 6.246], [9.725, 7.391, 8.907], [9.156, 8.111, 0.801], [1.107, 8.853, 5.982], [5.853, 8.626, 5.104], [4.832, 6.599, 9.017], [6.714, 6.301, 5.206], [5.844, 3.542, 9.782], [4.028, 4.927, 0.872], [8.997, 1.992, 6.695], [6.586, 8.591, 0.207], [4.356, 2.877, 5.499], [3.106, 0.908, 4.149], [6.002, 0.731, 5.286], [9.205, 2.324, 3.297], [1.323, 5.706, 6.702], [0.856, 4.001, 3.949], [1.218, 8.171, 0.936], [6.1, 1.226, 0.692], [3.896, 10.499, 2.027], [4.055, 7.833, 1.122], [3.436, 2.264, 0.326], [1.074, 2.863, 1.403], [7.298, 10.423, 8.09], [1.026, 10.331, 2.817], [3.327, 4.4, 8.787], [1.314, 2.766, 9.108], [7.202, 6.172, 9.979], [1.181, 5.448, 9.329], [8.634, 7.997, 3.909], [1.787, 8.03, 8.281], [8.526, 2.804, 0.933], [3.882, 1.918, 7.784], [3.461, 3.061, 2.732], [6.559, 4.602, 1.547], [7.228, 7.845, 7.758], [7.235, 3.615, 5.174], [6.259, 2.416, 3.041], [9.67, 7.252, 6.179], [8.738, 9.893, 5.63], [9.053, 10.176, 2.67], [9.761, 9.694, 8.087], [1.545, 3.085, 6.262], [3.686, 8.281, 3.778], [9.094, 5.248, 3.513], [2.47, 6.062, 4.223], [1.901, 0.18, 7.636], [9.636, 4.373, 6.122], [1.536, 0.377, 0.351], [4.854, 5.11, 3.833], [0.643, 7.65, 3.564], [6.769, 4.873, 7.625], [8.751, 0.044, 0.188], [0.626, 0.875, 5.186], [6.37, 9.958, 2.582], [9.398, 5.167, 0.661]], "Zr": [[4.638, 6.887, 5.037], [7.721, 8.023, 5.728], [3.118, 4.142, 4.395], [5.43, 6.392, 0.661], [5.503, 0.575, 7.391], [2.953, 6.305, 7.975], [8.262, 8.874, 9.383], [2.525, 1.13, 9.27], [7.013, 5.053, 3.615], [10.484, 9.837, 1.12], [7.69, 8.444, 2.24], [2.558, 1.332, 6.032], [5.162, 3.066, 1.286], [10.144, 2.601, 5.06], [2.373, 1.317, 2.181], [5.087, 9.895, 0.546], [0.25, 6.004, 4.89], [10.012, 3.891, 2.139], [0.081, 6.675, 0.101], [7.796, 1.202, 1.946], [2.39, 7.315, 2.425], [10.407, 9.442, 4.418], [2.278, 4.116, 0.149], [7.758, 4.186, 10.085], [4.733, 10.047, 4.044], [4.911, 3.776, 7.689], [0.47, 4.136, 7.801]]}}, "structure_relaxed_by_dft": {"cubic_cell_side_angstrom": 10.489, "positions_angstrom": {"Al": [[2.595, 9.063, 6.977], [8.768, 0.32, 7.136], [7.956, 3.59, 6.908], [0.129, 8.172, 7.483], [5.988, 2.417, 4.843], [6.466, 6.409, 8.367]], "O": [[9.001, 3.867, 8.511], [3.681, 7.687, 6.634], [4.104, 5.261, 6.433], [4.378, 10.317, 9.205], [6.437, 2.375, 7.298], [1.411, 5.588, 1.479], [6.462, 6.889, 2.484], [3.903, 10.16, 6.236], [9.716, 7.387, 8.893], [9.151, 8.092, 0.804], [1.116, 8.846, 5.977], [5.843, 8.618, 5.103], [4.829, 6.569, 8.998], [6.713, 6.291, 5.193], [5.825, 3.561, 9.772], [4.016, 4.945, 0.868], [9.006, 1.996, 6.705], [6.576, 8.57, 0.216], [4.362, 2.872, 5.497], [3.098, 0.919, 4.148], [6.003, 0.732, 5.282], [9.189, 2.322, 3.289], [1.324, 5.693, 6.684], [0.856, 3.995, 3.946], [1.226, 8.164, 0.929], [6.084, 1.24, 0.7], [3.894, 0.009, 2.029], [4.057, 7.834, 1.115], [3.428, 2.266, 0.328], [1.069, 2.858, 1.402], [7.294, 10.408, 8.095], [1.025, 10.321, 2.816], [3.297, 4.382, 8.767], [1.304, 2.746, 9.103], [7.205, 6.176, 9.952], [1.169, 5.435, 9.318], [8.635, 7.991, 3.908], [1.787, 8.016, 8.275], [8.527, 2.798, 0.918], [3.883, 1.916, 7.782], [3.447, 3.074, 2.727], [6.559, 4.608, 1.532], [7.214, 7.837, 7.746], [7.252, 3.603, 5.171], [6.252, 2.444, 3.049], [9.665, 7.258, 6.174], [8.721, 9.891, 5.632], [9.043, 10.165, 2.676], [9.751, 9.684, 8.079], [1.553, 3.086, 6.247], [3.693, 8.275, 3.759], [9.086, 5.244, 3.508], [2.477, 6.059, 4.211], [1.903, 0.169, 7.631], [9.626, 4.375, 6.116], [1.539, 0.367, 0.349], [4.855, 5.096, 3.829], [0.647, 7.65, 3.556], [6.766, 4.867, 7.603], [8.727, 0.034, 0.205], [0.617, 0.878, 5.176], [6.358, 9.954, 2.576], [9.368, 5.162, 0.658]], "Zr": [[4.633, 6.869, 5.02], [7.704, 8.017, 5.717], [3.104, 4.132, 4.407], [5.439, 6.396, 0.656], [5.501, 0.568, 7.386], [2.951, 6.294, 7.961], [8.251, 8.847, 9.365], [2.528, 1.127, 9.264], [7.004, 5.034, 3.606], [10.477, 9.827, 1.117], [7.682, 8.44, 2.24], [2.538, 1.326, 6.03], [5.149, 3.072, 1.294], [10.123, 2.606, 5.051], [2.364, 1.315, 2.187], [5.079, 9.884, 0.548], [0.246, 6.003, 4.887], [10.005, 3.895, 2.133], [0.075, 6.665, 0.105], [7.799, 1.206, 1.939], [2.39, 7.308, 2.419], [10.392, 9.433, 4.415], [2.274, 4.111, 0.154], [7.755, 4.179, 10.074], [4.727, 10.044, 4.041], [4.905, 3.77, 7.693], [0.475, 4.119, 7.797]]}}, "run_times": ["melt and quench on the learned potential PET-MAD-S 1.6 (with VASP's single points, to correct its pressure), 6 runs (96 to 104 atoms): 5,960 to 15,586 s each on 4 vCPUs (AMD EPYC).", "r²SCAN+rVV10 relaxation in VASP, 6 runs (96 to 104 atoms): 327 to 716 s each on 16 vCPUs (AMD EPYC).", "r²SCAN response to a field in VASP, 4 runs (96 to 104 atoms): 927 to 2,766 s each on 16 vCPUs (AMD EPYC, Intel Xeon).", "r²SCAN+rVV10 force constants in VASP, 4 runs (96 to 104 atoms): 488 to 833 s each on 16 vCPUs (AMD EPYC, Intel Xeon).", "r²SCAN+rVV10 elastic constants in VASP, 6 runs (96 to 104 atoms): 596 to 1,168 s each on 16 vCPUs (AMD EPYC, Intel Xeon).", "HSE06 levels in VASP, 4 runs (96 to 104 atoms): 236 to 284 s each on 16 vCPUs (AMD EPYC).", "r²SCAN optical spectrum in VASP, 4 runs (96 to 104 atoms): 578 to 1,097 s each on 16 vCPUs (AMD EPYC, Intel Xeon)."]}